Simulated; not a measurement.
{"reaction": "Sc(SH)3 → Sc(SH)2 + SH", "what": "Loss of SH from tris(sulfanyl)scandium as a radical, in the gas", "ligands": {"SH": "sulfanyl"}, "about": "Each species is calculated as one uncharged molecule in vacuum, in its lowest form found, whatever its form in a real solid, liquid or vapour. Molecules are chosen to fill series, and some have never been made.", "series": ["Loss of SH from M(SH)3 as a radical, in the gas", "Loss of X from ScX3 as a radical, in the gas", "Loss of SH from Sc(SH)Z2 as a radical, in the gas"], "method": {"program": "The DFT code, in Gaussian basis sets, with all electrons and scalar relativity (X2C).", "structures": "Shapes, conformers and spins were searched with the learned potential OrbMol-v2. The lowest few of each spin were then relaxed in PBE0-D3(BJ), which also gave the harmonic vibrations. That used x2c-TZVPPall on C and H, and the energies' basis on other atoms.", "energies": "Single points on those structures, each with a search for lower electronic states, in x2c-TZVPPall (quadruple zeta from K on) with added diffuse functions, and with no counterpoise correction. Open shells are unrestricted, and so is a singlet where that lowers it. Each species has the spin that is lowest in ωB97M-V, which is the main method. ωB97M(2) is a double hybrid. Its second-order term can fail badly for a partly filled d shell, above all in the first row.", "CCSD(T)": "On restricted Hartree–Fock orbitals, in x2c-TZVPPall, plus MP2's change on going to x2c-QZVPPall with added diffuse functions. Hf to Hg instead have cc-pwCVTZ-PP and cc-pwCVQZ-PP, with core potentials. The valence is correlated, with any shells just under it, and the rest is frozen. It isn't extrapolated to a complete basis.", "thermal_terms": "An ideal gas at 1 bar, of rigid rotors with PBE0-D3(BJ)'s unscaled harmonic vibrations. The entropy of modes under about 100 cm⁻¹ is damped by Grimme's formula. Only one conformer counts, so entropies and free energies of floppy molecules are rough. All the methods share these terms, and the spin–orbit shift.", "charges_and_bond_orders": "Intrinsic charges and spin populations come from the DFT code's own form of intrinsic atomic orbitals, and bond orders are Wiberg–Mayer indices in similar orbitals.", "spin_orbit_coupling": "Only degenerate radicals' first-order lowering is counted, from their PBE0 orbitals, or for a free atom from the DFT code's built-in PBE atom."}, "check_against_measurements": "This reaction counts as unchecked, as the check had too few cases like it. On 30 measured transition metals' bond enthalpies (nearly all to F, Cl or methyl, and none of them to Zr or Hf), ωB97M-V is off by a mean of 18 kJ/mol (4.8%), and passes the marks that were set beforehand.", "check_of_the_search": "Of 139 random reactions that were searched again, with 2.5 times the effort and other random starts, 0 of 263 species and 2 of 32 saddles came out over 4 kJ/mol lower. The largest fall in a barrier was 41 kJ/mol (13%). The reaction enthalpies moved by a mean of 0.1 kJ/mol (0.04%). That leaves out 1 whose repeat hadn't ended.", "products_less_reactants": {"enthalpy_at_298_K_kJ_per_mol": {"ωB97M-V": 377.2, "PBE0-D3(BJ)": 380.6, "r²SCAN-D4": 387.5, "ωB97M(2)": 384.3, "CCSD(T)": 386.3}, "agreement": "The 5 values agree on its sign. They span 10 kJ/mol, or 3% of ωB97M-V's.", "its_parts_kJ_per_mol": {"ωB97M-V electronic energy": 385.5, "spin–orbit shift": -2.3, "PBE0-D3(BJ) zero-point energy": -8.7, "heating to 298 K": 2.7}, "PBE0-D3(BJ)_entropy_at_298_K_J_per_mol_K": 154, "ωB97M-V_Gibbs_energy_at_1_bar_kJ_per_mol": {"298 K": 331, "500 K": 299, "700 K": 268}, "D3(BJ)_dispersion's_part_of_PBE0's_value_kJ_per_mol": 8.4}, "the_broken_bond_in_PBE0-D3(BJ)": {"ligand": "SH", "distances_Å": {"Sc–S": 2.382}, "bond_order": 0.99, "relaxed_force_constant_N_per_m": 173, "ligand's_intrinsic_charge_e": -0.41, "ligand's_Bader_charge_e": -0.63, "electronic_energy_to_part_the_unrelaxed_fragments_kJ_per_mol": 397, "their_relaxation_afterwards_kJ_per_mol": {"the rest": -8, "the ligand": 0}}, "ceilings_on_the_rate": {"method": "A rough ceiling, as no path was searched: the equilibrium constant, times the rate at which the two products would rejoin if every collision of hard spheres 5 Å across did so, and at most kT/h. A barrier to rejoining, a change of spin or the need to line up makes the real rate lower, perhaps by powers of ten. It's the forward rate alone, in the high-pressure limit, so a small molecule at a reactor's pressure can be far slower, and a surface far faster. The rates aren't checked against measurements, and an error of 10 kJ/mol changes one 8-fold at 300 °C. The methods share their entropies, whose error can be tenfold too, and isn't in the spread.", "200 °C": {"log10_of_the_rate_per_s": {"ωB97M-V": -23.6, "PBE0-D3(BJ)": -24.0, "r²SCAN-D4": -24.8, "ωB97M(2)": -24.4, "CCSD(T)": -24.6}, "spread_across_methods_in_powers_of_ten": 1.1, "in_ωB97M-V": {"set_by": "the products' parting", "ΔH_kJ_per_mol": 376, "log10_of_the_prefactor_of_exp(−ΔH/RT)_per_s": 17.9}}, "300 °C": {"log10_of_the_rate_per_s": {"ωB97M-V": -16.4, "PBE0-D3(BJ)": -16.7, "r²SCAN-D4": -17.3, "ωB97M(2)": -17.0, "CCSD(T)": -17.2}, "spread_across_methods_in_powers_of_ten": 0.9, "in_ωB97M-V": {"set_by": "the products' parting", "ΔH_kJ_per_mol": 375, "log10_of_the_prefactor_of_exp(−ΔH/RT)_per_s": 17.8}}, "400 °C": {"log10_of_the_rate_per_s": {"ωB97M-V": -11.3, "PBE0-D3(BJ)": -11.6, "r²SCAN-D4": -12.1, "ωB97M(2)": -11.9, "CCSD(T)": -12.0}, "spread_across_methods_in_powers_of_ten": 0.8, "in_ωB97M-V": {"set_by": "the products' parting", "ΔH_kJ_per_mol": 374, "log10_of_the_prefactor_of_exp(−ΔH/RT)_per_s": 17.8}}}, "species": [{"species": "Sc(SH)3", "name": "tris(sulfanyl)scandium", "formula": "H3S3Sc", "spin": "singlet", "starts_relaxed": {"by the learned potential": 36, "by DFT, until clearly higher": 4}, "in_PBE0-D3(BJ)": {"bonds_to_the_centre": [{"ligand": "SH", "count": 3, "distances_Å": {"Sc–S": 2.382}, "bond_order": 0.99, "relaxed_force_constant_N_per_m": 173, "ligand's_intrinsic_charge_e": -0.41}], "angles_degrees": {"S–Sc–S": [120]}, "centre's_charge_e": {"intrinsic": 1.22, "Bader": 1.89}, "dipole_moment_D": 0.04, "highest_filled_level_eV": -7.84, "orbital_gap_eV": 5.28, "zero_point_energy_kJ_per_mol": 67.0, "entropy_at_298_K_J_per_mol_K": 381, "strongest_harmonic_infrared_bands_[cm⁻¹,km/mol]": [[125, 36], [389, 158], [495, 140], [2669, 12]], "atoms_Å": "Sc 0.000 0.000 0.000; S -0.597 0.124 -2.302; H 0.683 -0.144 -2.628; S -1.654 0.350 1.677; H -2.570 0.551 0.708; S 2.244 -0.495 0.628; H 1.881 -0.421 1.924"}}, {"species": "Sc(SH)2", "name": "bis(sulfanyl)scandium", "formula": "H2S2Sc", "spin": "doublet", "⟨S²⟩_in_ωB97M-V": 0.751, "starts_relaxed": {"by the learned potential": 32, "by DFT, until clearly higher": 7}, "in_PBE0-D3(BJ)": {"bonds_to_the_centre": [{"ligand": "SH", "count": 2, "distances_Å": {"Sc–S": 2.38}, "bond_order": 0.93, "relaxed_force_constant_N_per_m": 146, "ligand's_intrinsic_charge_e": -0.47}], "angles_degrees": {"S–Sc–S": [140]}, "centre's_charge_e": {"intrinsic": 0.94, "Bader": 1.4}, "centre's_intrinsic_spin_population": 1.01, "dipole_moment_D": 3.15, "highest_filled_level_eV": -5.34, "orbital_gap_eV": 2.94, "zero_point_energy_kJ_per_mol": 42.2, "entropy_at_298_K_J_per_mol_K": 339, "strongest_harmonic_infrared_bands_[cm⁻¹,km/mol]": [[279, 26], [322, 5], [466, 150], [480, 14], [2592, 3]], "atoms_Å": "Sc 0.000 0.000 0.000; S 2.355 0.118 0.324; H 2.132 -0.741 1.350; S -1.798 1.375 -0.733; H -2.537 0.677 0.165"}}, {"species": "SH", "name": "sulfanyl radical", "formula": "HS", "smiles": "[SH]", "spin": "doublet", "⟨S²⟩_in_ωB97M-V": 0.753}], "run_times": ["search over shapes, conformers and spins, with the learned potential OrbMol-v2, 3 runs (2 to 7 atoms): 11 to 33 s each on 4 vCPUs (AMD EPYC).", "PBE0-D3(BJ) relaxations and vibrations, in the DFT code, 3 runs (2 to 7 atoms): 5 to 557 s each on 4 vCPUs (AMD EPYC).", "single points in four functionals, with PBE0's charges and bond orders, in the DFT code, 3 runs (2 to 7 atoms): 8 to 101 s each on 4 vCPUs (AMD EPYC).", "CCSD(T) in a triple-zeta basis, and MP2 in a quadruple-zeta one, in the DFT code, 2 runs (5 to 7 atoms): 32 to 109 s each on 8 vCPUs (AMD EPYC).", "CCSD(T) in a triple-zeta basis, and MP2 in a quadruple-zeta one, in the DFT code (2 atoms): 4 s on 4 vCPUs (AMD EPYC).", "PBE0-D3(BJ) single points of the two unrelaxed fragments, in the DFT code (5 atoms): 7 s on 4 vCPUs (AMD EPYC)."]}